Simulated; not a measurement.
{"title": "Diffusion of Os through NbSi₂, by Nb vacancies", "series": ["Guests in NbSi₂, on the Nb site", "Os in silicides, on a metal's site"], "method": "Plane-wave PAW DFT in our DFT code, in a neutral periodic cell of the ideal crystal, of fixed size, at 0 K, with no zero-point energy or spin–orbit coupling. The learned potential PET-OMat-S 1.0 proposed starting structures, and gives none of the values. r²SCAN relaxed them with quicker settings: a 2×2×2 k-mesh, a smearing of 0.2 eV, coarser grids, larger cores for a host's late metals, and plane waves that fade out around 390 eV. r²SCAN's energies are single points at those structures, on a 5×5×5 mesh (interpolated from a coarser one) with that cutoff at 570 eV and a search for lower electronic and magnetic states, and are extrapolated from a smearing of 0.1 eV to none. PBEsol, RPBE and optB86b-vdW gave single points on the coarse mesh, with spin only where r²SCAN has moments and with those structures stretched to each one's own lattice, and take r²SCAN's correction for the mesh.", "search": "The potential found 13 forms and tried 38 paths between them. r²SCAN then made 14 relaxations, screened the saddles that could matter by single points, and made 7 climbing-image elastic bands, from bent starts. No saddle's vibrations were calculated. The search allows one vacancy, within 5.9 Å of the guest, and at most one host atom on a wrong site, so it leaves out clusters of vacancies. This is diffusion through the perfect lattice, while in a real film grain boundaries are often much faster.", "definitions": "The migration barrier is the highest saddle of the lowest path found on which the guest can travel without end, over the defect's lowest form. The pair has to travel as a whole, so the vacancy must also get round the guest, or leave it and come back. A binding energy is positive where the two attract. The activation energies are the highest saddle over the lone guest on its site, with and without the cost of making the vacancy, and hold at low temperature while few guests are paired. But where a vacancy costs less than the binding energy, most guests on these sites are paired in equilibrium, so the one with equilibrium vacancies counts from the pair, and equals the migration barrier. Clusters aren't allowed for. A guest that prefers another sort of site has to pay that difference too. A removed host atom goes to a reservoir at either of two limits. Each is where the host meets that pure element (body-centred cubic Nb; diamond-cubic Si) or, if that comes first, where the other element's vacancies cost nothing. Each method has its own limits, which are named as in r²SCAN. These are outer bounds, which ignore antisites, the host's other compounds and any that the guest would form. A relaxation volume is by how much the defect would swell the crystal at a fixed shape (which the bulk modulus also assumes), and directions are on the conventional cell's three axes.", "known_errors": "Against measurements, the main method's activation energies with equilibrium vacancies, taken at a pure element's chemical potential or midway between the two and not at these records' narrower limits, were 51% off on average (2.25 eV, and at worst 101% too high, for Mo in MoSi₂) for 10 cases in TiC, ZrC, NbC, NiAl, MoSi₂, TiSi₂, CoSi₂ and TiN, and 9 were too high. That misses our mark for the values. The other functionals erred alike. The cell's size and the search's limits explain a part. The rest, which wasn't tested, is probably that real samples are off stoichiometry, and diffuse by clusters of defects or along boundaries. So diffusion in a real film may be many decades faster. The barrier wasn't checked apart from the other terms. In tests, a final mesh 1.6 times as dense moved 9 barriers by 0.01 eV on average (0.4% of their size, and 0.03 eV at most), and 21 vacancies' formation energies by 0.03 eV on average (1.4% of their size, and 0.13 eV at most). Cells of twice the size moved 14 barriers by 0.09 eV on average (3.0% of their size, and 0.39 eV at most), and 12 vacancies' formation energies by 0.07 eV on average (2.3% of their size, and 0.29 eV at most). VASP in our DFT code's place moved 7 barriers by 0.01 eV on average (0.3% of their size, and 0.02 eV at most), and 4 vacancies' formation energies by 0.01 eV on average (0.3% of their size, and 0.02 eV at most). The search can miss a lower path or form. Of 53 routes that a test searched again, twice as hard and with other potentials, 4 ended with a saddle or a resting form over 0.1 eV lower, and 2 with one that much higher, by up to 23% of the barrier. Binding energies are less sure in proportion. The denser mesh moved 7 of them by 0.03 eV on average (9% of their size, and 0.06 eV at most), and the larger cells moved 10 by 0.04 eV (10%, and 0.14 eV at most).", "doubts": ["Some of these results are doubtful; see the notes after them."], "host": {"name": "NbSi₂", "structure": "CrSi₂ type", "space_group": "P6_222 (180)", "r²SCAN lattice constants, Å": [4.795, 4.795, 6.582], "r²SCAN bulk modulus, GPa": 185, "supercell": "162 sites, at least 13.16 Å from their images", "formation energy, eV per atom": {"r²SCAN": -0.53, "PBEsol": -0.66, "RPBE": -0.53, "optB86b-vdW": -0.53}, "r²SCAN mean Bader charges, e": {"Nb": 0.9, "Si": -0.45}, "r²SCAN chemical potentials, in eV from the pure elements'": {"Nb-rich": {"Nb": 0.0, "Si": -0.8}, "Si-rich": {"Nb": -1.6, "Si": 0.0}}}, "values": {"migration barrier, eV": {"r²SCAN": 5.3, "PBEsol": 5.25, "RPBE": 4.96, "optB86b-vdW": 5.06}, "vacancy's formation energy, eV": {"against pure Nb": {"r²SCAN": 3.97, "PBEsol": 3.84, "RPBE": 3.58, "optB86b-vdW": 3.65}, "Nb-rich": {"r²SCAN": 3.97, "PBEsol": 3.84, "RPBE": 3.58, "optB86b-vdW": 3.65}, "Si-rich": {"r²SCAN": 2.36, "PBEsol": 1.87, "RPBE": 2.0, "optB86b-vdW": 2.05}}, "activation energy with equilibrium vacancies, eV": {"Nb-rich": {"r²SCAN": 8.78, "PBEsol": 8.67, "RPBE": 8.13, "optB86b-vdW": 8.29}, "Si-rich": {"r²SCAN": 7.18, "PBEsol": 6.69, "RPBE": 6.55, "optB86b-vdW": 6.69}}, "binding energy of the lowest pair, eV": {"r²SCAN": 0.48, "PBEsol": 0.42, "RPBE": 0.41, "optB86b-vdW": 0.42}, "activation energy at a fixed concentration of vacancies, eV": {"r²SCAN": 4.82, "PBEsol": 4.83, "RPBE": 4.55, "optB86b-vdW": 4.64}, "r²SCAN binding energy of a pair 4.79 Å apart, partly with the quicker settings, eV": 0.07, "the path's highest hop that moves the guest": {"in which": "the guest moves 3.19 Å", "its top over the lowest pair, eV": {"r²SCAN": 4.72, "PBEsol": 4.73, "RPBE": 4.4, "optB86b-vdW": 4.46}}, "directions": "That barrier is for travel along [0 0 1] or any equivalent. A vacancy that goes further than 5.9 Å from the guest wasn't tried, and might open more directions at that barrier.", "migration barrier in all three dimensions (an upper bound), eV": {"r²SCAN": 5.63, "PBEsol": 5.55, "RPBE": 5.26, "optB86b-vdW": 5.37}, "agreement": "r²SCAN, PBEsol, RPBE and optB86b-vdW put the migration barrier from 4.96 to 5.30 eV, a spread of 6% of r²SCAN's value."}, "rates": {"about": "Each is log₁₀ of a rate in s⁻¹, as ν exp(−E/kT) with that functional's energy. ν is 4.9 THz, the frequency in a sine-shaped well of the limiting hop's r²SCAN height, length and mass. That leaves out the entropy and the number of equivalent hops, which can add two or more decades, and an error of 0.1 eV is 0.75 decades at 400 °C.", "one pair's passages over the highest saddle": {"100 °C": {"r²SCAN": -58.9, "PBEsol": -58.2, "RPBE": -54.3, "optB86b-vdW": -55.6}, "400 °C": {"r²SCAN": -27.0, "PBEsol": -26.6, "RPBE": -24.4, "optB86b-vdW": -25.2}, "800 °C": {"r²SCAN": -12.2, "PBEsol": -11.9, "RPBE": -10.6, "optB86b-vdW": -11.1}}}, "the lowest form, in r²SCAN": {"form": "The guest is on a site of Nb, 0.06 Å from its centre. Empty site: Nb (3.2 Å from the guest).", "guest's nearest atoms' distances, Å": {"Si": [2.56, 2.57, 2.57, 2.59, 2.65, 2.68, 2.7, 2.75, 2.75, 2.95], "Nb": [3.21, 3.28, 3.3]}, "guest's Bader charge, e": -1.08, "guest's Bader volume, Å³": 19.8, "guest's moment, μB": 0.0, "relaxation volume, Å³": -11.5, "atoms around the guest (x y z from it, Å)": "Si 1.22 0.58 2.18; Si -1.26 -0.61 2.15; Si -1.27 0.57 -2.16; Si 1.21 -0.70 -2.18; Si -0.09 2.65 0.07; Si 2.37 1.27 -0.01; Si -2.32 1.38 0.10; Si 2.37 -1.39 0.02; Si -2.38 -1.38 -0.02; Si -0.02 -2.95 0.00; Nb 1.19 2.02 -2.19; Nb 1.19 -2.14 2.19; Nb -1.22 -2.15 -2.19"}, "the highest saddle, in r²SCAN": {"on a hop in which": "an atom of Nb moves 3.28 Å", "that atom's nearest atoms' distances, Å": {"Si": [2.42, 2.43, 2.53, 2.57, 2.76, 2.81]}, "guest's nearest atoms' distances, Å": {"Si": [2.54, 2.56, 2.56, 2.57, 2.62, 2.65, 2.68, 2.72, 2.91, 3.03], "Nb": [3.15, 3.25]}, "guest's Bader charge, e": -1.08, "guest's Bader volume, Å³": 19.4, "guest's moment, μB": 0.0, "relaxation volume, Å³": -2.4, "atoms around the guest (x y z from it, Å)": "Si 1.16 0.74 2.14; Si -2.35 0.98 0.15; Si 1.15 -0.51 -2.23; Si -1.33 -0.56 2.13; Si 2.32 -1.23 -0.03; Si -1.27 0.80 -2.18; Si 2.27 1.42 -0.06; Si -0.08 -2.72 -0.04; Si -2.55 -1.40 -0.08; Si -0.17 3.02 -0.09; Nb 1.13 -1.99 2.16; Nb -1.31 -1.95 -2.26; Nb -1.31 2.20 2.10; Nb 1.18 2.21 -2.26"}, "path": {"about": "Energies here are r²SCAN's with the quicker settings, over form A, which is the lowest with the final ones. These hops can be repeated without end, and each round advances the guest by 2.19 Å along [0 0 1] on average.", "forms": {"A": {"energy, eV": 0.0, "form": "The guest is on a site of Nb, 0.06 Å from its centre. Empty site: Nb (3.2 Å from the guest)."}, "B": {"energy, eV": 0.4, "form": "The guest is on a site of Nb, 0.02 Å from its centre. Empty site: Nb (5.0 Å from the guest)."}, "C": {"energy, eV": 0.59, "form": "The guest is on a site of Nb, 0.06 Å from its centre. Empty site: Nb (4.8 Å from the guest)."}, "D": {"energy, eV": 0.42, "form": "The guest is on a site of Nb, 0.08 Å from its centre. Empty site: Nb (4.9 Å from the guest)."}}, "hops": [{"from": "A", "to": "B", "in which": "an atom of Nb moves 3.28 Å", "top, eV": 5.15}, {"from": "B", "to": "C", "in which": "an atom of Nb moves 3.29 Å", "top, eV": 5.33}, {"from": "C", "to": "D", "in which": "an atom of Nb moves 3.28 Å", "top, eV": 5.35}, {"from": "D", "to": "A", "in which": "an atom of Nb moves 3.26 Å", "top, eV": 5.2}, {"from": "A", "to": "A", "in which": "the guest moves 3.19 Å", "top, eV": 4.71}]}, "notes_on_the_results": {"doubts": ["A host atom's hop limits the path, and atoms can take wrong sites well under its top. Cycles with two host atoms on wrong sites weren't tried, so the barrier is an upper bound."]}, "run_times": ["r²SCAN relaxation of the perfect supercell, in our DFT code (162 atoms): 75 s on 16 vCPUs (AMD EPYC).", "r²SCAN single points at the full cutoff, on the fine mesh with a search for lower electronic states, and on the coarse mesh, in our DFT code, 9 runs (161 to 162 atoms): 43 to 79 s each on one H100.", "single points in PBEsol, RPBE, optB86b-vdW, in our DFT code, 4 runs (161 to 162 atoms): 12 to 118 s each on one H100.", "relaxations of a reference crystal or molecule in each functional, in our DFT code, 8 runs (1 to 9 atoms): 7 to 84 s each on 8 vCPUs (AMD EPYC, AMD EPYC 9755, Intel Xeon Platinum 8375C).", "a search for forms and paths with the learned potential PET-OMat-S 1.0, which only proposes structures (161 atoms): 560 s on 8 vCPUs (AMD EPYC).", "a stretch of the search for the lowest path, which is many r²SCAN relaxations and elastic bands, in our DFT code (161 atoms): 255 s on one H100.", "a search for single sites' forms with the learned potential PET-OMat-S 1.0, which only proposes structures, 2 runs (161 to 162 atoms): 62 to 411 s each on 4 vCPUs (AMD EPYC, Intel Xeon).", "r²SCAN relaxations of one site, in our DFT code, 2 runs (161 to 162 atoms): 347 to 396 s each on 8 vCPUs (AMD EPYC, AMD EPYC 9755)."]}